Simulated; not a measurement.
{"material": "amorphous SiO₂/largely crystalline HfO₂ with an oxide layer of 50% Ca and 50% U", "family": "dipole layers between amorphous silica and largely crystalline hafnia", "design": {"dopant": "U", "codopant": "Ca", "share": 50}, "added_cations_1e14_per_cm2": {"Ca": 3.63, "U": 3.63}, "method": "Learned potentials made this structure. NEP89 quenched the two films, and PET-MAD relaxed them, and then, with every mass set to 25 u, melted the middle of the stack at 5000 K, held it at 3200 K for 4.5 ps, cooled it to 1400 K in 9 ps and then to 100 K, and relaxed it. r²SCAN at 500 eV (PAW, Γ point, dipole correction) then relaxed it for up to 12 steps, towards 0.12 eV/Å. Atoms tagged 0 stayed where the potentials put them, and those tagged 2 moved as one body. The undoped stacks' and crystalline oxides' values were calculated beforehand in the DFT code, with the same PAW files. A threshold shift is the vacuum step of a blank, which is the same stack with a layer of HfO₂, less this stack's.", "check_against_measurements": "This method missed its check: for six elements, differences between mean shifts were 0.32 V off, where 0.25 was allowed and predicting no change gives 0.44. That supports a large change's direction, and not its size. The other quantities are unchecked. No measured shift was compared for Ca. No measured shift was compared for U.", "limits": "There is no silicon channel, gate metal or fixed charge, and the layer was put at the interface by hand. The potentials have no explicit long-range electrostatics. PET-MAD's energies favour large dipoles more than r²SCAN's do, so it probably exaggerates differences between layers. The slab's free faces can set its gap. The melt's height is fixed by an assumed volume for each oxide, which the added thickness mostly repeats.", "note": "This is one small glass. Its step scatters from glass to glass by 0.6 to 1.2 V, depending on the layer, so only the mean of many is a prediction. A state's shares are as the DFT code divides it among the atoms, and another division would give other shares.", "zero_of_the_shifts": "The blank only adds HfO₂ to HfO₂, which should shift nothing, yet its vacuum step lies 0.26 ± 0.05 V from that of the stack with no layer, for an unknown cause. So the zero of these shifts is unsure by about that much, and those from the blank were mostly more negative than the measured ones.", "threshold_shift_of_all_cells_V": {"mean": -0.321, "standard_error": 0.074, "cells": 124, "mean_from_the_stack_with_no_layer": -0.041}, "r2SCAN": {"vacuum_step_hafnia_less_silica_eV": -1.672, "slab_gap_eV": 1.73, "highest_filled_state_shares": {"O": 0.87, "Si": 0.02, "Hf": 0.01, "U": 0.1, "Ca": 0.01}, "lowest_empty_state_shares": {"O": 0.1, "Si": 0.0, "Hf": 0.01, "U": 0.89, "Ca": 0.0}, "threshold_shift_V": -0.252, "largest_force_left_eV_per_angstrom": 0.076, "dopants": {"Ca": {"effective_coordination_number": 4.86, "oxygen_bond_angstrom": 2.371, "share_of_its_oxygens_on_Si": 0.53, "share_of_its_oxygens_on_Hf": 0.29}, "U": {"effective_coordination_number": 4.38, "oxygen_bond_angstrom": 1.994, "share_of_its_oxygens_on_Si": 0.29, "share_of_its_oxygens_on_Hf": 0.43}}, "Si_O_Si_bridges": 42, "oxygens_on_one_Si": 12, "O_O_bonds": 0}, "structure_from_the_learned_potentials": {"cell_angstrom": [10.5, 10.5, 30.0], "elements": "O O O O O Si O Si O O O O Si O Si O Si O Si O O O O Si O Si Si Si O Si O O O Si O Si Si O Si Si O O Si O O Si O Si O O O O O O O Si Si O O O O Si O O O O O O Si O O Si O O O O Hf O Hf Hf Hf Hf O O O O O O O Hf O O O O O O Hf O Hf Hf O O O O O O Hf O O O O Hf O Hf O O O Hf O Hf O O O O Hf O O O O O Hf Hf Hf O O Hf Hf O O Hf O Hf Hf Hf O U O O O O O O O U O Ca Ca U O O O Ca U O O Ca O O", "tags": "111010001010100110011111111010010001111111010010001100111010000001000010112111222221212221211121221211112122112121212222221122122212111112112112111111111111111111111111", "positions_angstrom": [[4.432, 1.756, 10.591], [2.995, 5.847, 12.037], [6.33, 5.887, 12.194], [7.817, 4.798, 8.241], [0.4, 4.35, 12.309], [1.522, 1.25, 6.49], [5.402, 3.393, 7.984], [4.64, 0.647, 6.621], [6.056, 10.256, 12.991], [2.52, 8.545, 5.67], [4.121, 4.3, 10.071], [1.077, 5.396, 6.971], [4.655, 0.413, 9.743], [9.558, 6.74, 8.202], [8.636, 4.002, 7.084], [9.703, 0.914, 9.702], [3.221, 7.22, 11.344], [3.071, 0.876, 6.376], [10.462, 2.067, 8.843], [2.431, 7.548, 9.958], [4.819, 7.607, 11.049], [7.287, 6.667, 9.794], [0.5, 0.405, 15.31], [9.941, 5.628, 12.003], [2.534, 6.685, 16.83], [0.81, 8.459, 12.544], [6.892, 9.913, 11.675], [1.106, 8.886, 6.387], [6.586, 4.832, 14.748], [4.436, 5.568, 5.989], [0.708, 10.421, 5.927], [0.65, 3.054, 9.943], [4.964, 9.688, 5.987], [10.241, 6.297, 6.782], [1.336, 2.779, 5.884], [10.193, 9.511, 15.316], [3.901, 7.38, 16.209], [8.288, 0.231, 11.726], [4.005, 3.165, 11.268], [9.821, 0.49, 11.289], [4.125, 6.906, 14.694], [9.451, 5.365, 10.46], [2.011, 4.146, 6.517], [2.474, 8.417, 12.362], [1.316, 8.785, 8.014], [4.153, 4.334, 8.468], [4.876, 3.535, 12.579], [5.995, 3.208, 6.46], [0.04, 7.7, 6.004], [4.352, 5.691, 7.61], [0.224, 7.044, 12.04], [0.197, 9.653, 11.61], [7.597, 3.036, 6.354], [9.241, 5.176, 6.115], [3.244, 10.061, 9.747], [0.898, 3.023, 11.537], [6.398, 7.059, 11.106], [9.753, 3.099, 7.826], [7.234, 8.315, 11.774], [5.626, 4.54, 5.595], [3.855, 8.33, 7.909], [4.02, 8.399, 6.279], [4.667, 7.1, 5.543], [5.421, 1.825, 5.855], [1.115, 1.322, 8.035], [5.965, 10.178, 10.368], [2.792, 3.655, 7.87], [5.012, 0.698, 8.205], [2.661, 8.774, 8.931], [3.067, 4.83, 5.475], [2.487, 2.95, 11.839], [8.626, 5.834, 9.17], [4.298, 10.367, 18.689], [5.74, 0.332, 20.836], [2.249, 2.01, 24.524], [5.698, 5.538, 20.805], [4.237, 9.449, 20.432], [4.02, 2.406, 19.074], [7.499, 8.408, 24.097], [2.248, 5.822, 23.002], [0.499, 8.409, 24.1], [0.499, 3.158, 24.099], [7.499, 6.935, 22.709], [9.245, 0.296, 20.895], [0.498, 9.66, 22.515], [9.642, 3.722, 15.456], [0.5, 1.686, 22.709], [5.75, 7.263, 24.523], [0.499, 4.41, 22.516], [5.894, 6.849, 19.056], [9.247, 9.702, 24.47], [2.057, 5.751, 20.821], [2.363, 0.162, 20.774], [4.537, 0.644, 14.861], [9.248, 2.01, 24.523], [5.879, 2.997, 20.613], [4.0, 8.408, 24.1], [7.498, 1.685, 22.709], [5.903, 1.518, 19.087], [5.748, 5.822, 23.001], [3.78, 5.11, 18.829], [9.368, 1.673, 17.016], [5.972, 8.302, 20.584], [3.507, 8.985, 16.161], [2.248, 7.261, 24.525], [9.201, 5.51, 20.923], [5.748, 0.572, 22.999], [9.249, 7.261, 24.524], [9.433, 8.321, 20.05], [2.291, 1.447, 17.186], [3.997, 4.408, 22.518], [0.436, 9.58, 20.42], [7.498, 9.659, 22.513], [3.891, 0.364, 16.719], [3.997, 9.658, 22.516], [7.642, 3.274, 11.632], [2.246, 9.703, 24.473], [2.248, 0.573, 23.0], [0.499, 6.936, 22.71], [9.249, 0.573, 22.998], [5.748, 2.012, 24.524], [5.748, 4.454, 24.475], [7.616, 0.291, 18.943], [7.499, 2.848, 18.682], [7.498, 3.157, 24.1], [3.999, 1.686, 22.71], [0.249, 5.822, 18.699], [3.998, 6.934, 22.713], [7.496, 4.409, 22.516], [2.246, 4.452, 24.476], [7.518, 4.256, 20.359], [9.249, 5.822, 23.0], [7.689, 9.333, 20.302], [0.524, 3.017, 18.664], [1.437, 8.306, 19.223], [2.087, 1.722, 19.227], [4.102, 3.973, 20.448], [9.248, 4.451, 24.473], [3.906, 7.641, 19.585], [9.209, 1.623, 19.079], [5.749, 9.703, 24.472], [0.315, 4.37, 20.342], [9.278, 7.322, 17.951], [3.999, 3.157, 24.1], [0.437, 0.452, 19.006], [0.451, 2.45, 16.073], [10.124, 8.68, 16.736], [8.634, 9.675, 14.822], [2.144, 3.178, 20.645], [8.535, 6.395, 16.451], [7.469, 8.077, 18.575], [5.777, 1.172, 17.017], [5.123, 7.041, 17.215], [2.302, 6.544, 18.87], [7.265, 2.08, 14.519], [3.316, 4.864, 13.892], [7.837, 4.268, 16.749], [6.715, 0.356, 15.045], [6.198, 9.105, 15.411], [0.056, 1.72, 12.082], [9.255, 3.032, 20.542], [4.164, 9.105, 13.836], [7.038, 4.086, 13.1], [0.434, 8.613, 14.115], [1.881, 3.329, 15.198], [7.754, 7.282, 14.59], [7.34, 5.444, 18.754], [8.769, 5.641, 13.112]]}, "structure_after_r2SCAN": {"cell_angstrom": [10.5, 10.5, 30.0], "elements": "O O O O O Si O Si O O O O Si O Si O Si O Si O O O O Si O Si Si Si O Si O O O Si O Si Si O Si Si O O Si O O Si O Si O O O O O O O Si Si O O O O Si O O O O O O Si O O Si O O O O Hf O Hf Hf Hf Hf O O O O O O O Hf O O O O O O Hf O Hf Hf O O O O O O Hf O O O O Hf O Hf O O O Hf O Hf O O O O Hf O O O O O Hf Hf Hf O O Hf Hf O O Hf O Hf Hf Hf O U O O O O O O O U O Ca Ca U O O O Ca U O O Ca O O", "tags": "111010001010100110011111111010010001111111010010001100111010000001000010112111222221212221211121221211112122112121212222221122122212111112112112111111111111111111111111", "positions_angstrom": [[4.472, 1.722, 10.606], [2.963, 5.801, 11.979], [6.287, 5.857, 12.128], [7.817, 4.798, 8.241], [0.392, 4.31, 12.295], [1.522, 1.25, 6.49], [5.402, 3.393, 7.984], [4.64, 0.647, 6.621], [6.076, 10.37, 12.904], [2.52, 8.545, 5.67], [4.123, 4.271, 10.069], [1.077, 5.396, 6.971], [4.669, 0.392, 9.733], [9.558, 6.74, 8.202], [8.636, 4.002, 7.084], [9.696, 0.906, 9.674], [3.2, 7.184, 11.312], [3.071, 0.876, 6.376], [10.462, 2.067, 8.843], [2.42, 7.529, 9.93], [4.794, 7.594, 11.014], [7.311, 6.703, 9.794], [0.509, 0.416, 15.182], [9.94, 5.583, 11.964], [2.563, 6.693, 16.565], [0.8, 8.42, 12.477], [6.909, 9.903, 11.624], [1.106, 8.886, 6.387], [6.546, 4.835, 14.656], [4.436, 5.568, 5.989], [0.708, 10.421, 5.927], [0.651, 3.046, 9.94], [4.964, 9.688, 5.987], [10.241, 6.297, 6.782], [1.336, 2.779, 5.884], [10.183, 9.525, 15.207], [3.936, 7.437, 16.0], [8.321, 0.169, 11.672], [4.002, 3.131, 11.251], [9.845, 0.453, 11.24], [4.237, 7.002, 14.49], [9.452, 5.316, 10.43], [2.011, 4.146, 6.517], [2.46, 8.376, 12.32], [1.316, 8.785, 8.014], [4.153, 4.334, 8.468], [4.861, 3.523, 12.565], [5.995, 3.208, 6.46], [0.04, 7.7, 6.004], [4.352, 5.691, 7.61], [0.209, 7.005, 11.988], [0.226, 9.614, 11.521], [7.597, 3.036, 6.354], [9.241, 5.176, 6.115], [3.248, 10.054, 9.759], [0.902, 2.988, 11.527], [6.37, 7.056, 11.078], [9.753, 3.099, 7.826], [7.17, 8.295, 11.834], [5.626, 4.54, 5.595], [3.855, 8.33, 7.909], [4.02, 8.399, 6.279], [4.667, 7.1, 5.543], [5.421, 1.825, 5.855], [1.115, 1.322, 8.035], [5.982, 10.119, 10.313], [2.792, 3.655, 7.87], [5.012, 0.698, 8.205], [2.661, 8.774, 8.931], [3.067, 4.83, 5.475], [2.489, 2.887, 11.811], [8.626, 5.834, 9.17], [4.289, 10.413, 18.502], [5.747, 0.35, 20.633], [2.262, 2.032, 24.31], [5.706, 5.566, 20.579], [4.24, 9.478, 20.233], [4.025, 2.458, 18.879], [7.512, 8.43, 23.882], [2.261, 5.843, 22.787], [0.512, 8.431, 23.885], [0.512, 3.179, 23.885], [7.512, 6.957, 22.494], [9.256, 0.319, 20.68], [0.511, 9.681, 22.3], [9.729, 3.803, 15.334], [0.513, 1.708, 22.495], [5.763, 7.285, 24.309], [0.512, 4.431, 22.302], [5.92, 6.89, 18.858], [9.26, 9.724, 24.256], [2.105, 5.757, 20.581], [2.367, 0.188, 20.57], [4.56, 0.726, 14.706], [9.261, 2.032, 24.308], [5.876, 3.034, 20.434], [4.013, 8.43, 23.886], [7.511, 1.707, 22.494], [5.906, 1.568, 18.919], [5.761, 5.843, 22.787], [3.799, 5.142, 18.589], [9.322, 1.731, 16.818], [5.973, 8.332, 20.383], [3.511, 9.03, 15.982], [2.262, 7.283, 24.311], [9.224, 5.535, 20.704], [5.761, 0.594, 22.784], [9.262, 7.283, 24.31], [9.44, 8.351, 19.838], [2.314, 1.497, 17.005], [4.01, 4.429, 22.304], [0.439, 9.607, 20.204], [7.511, 9.68, 22.299], [3.895, 0.407, 16.542], [4.01, 9.68, 22.301], [7.579, 3.265, 11.522], [2.259, 9.725, 24.259], [2.261, 0.594, 22.785], [0.512, 6.958, 22.496], [9.262, 0.595, 22.784], [5.762, 2.034, 24.309], [5.761, 4.475, 24.261], [7.611, 0.332, 18.745], [7.494, 2.892, 18.508], [7.512, 3.179, 23.885], [4.012, 1.707, 22.496], [0.302, 5.843, 18.491], [4.011, 6.956, 22.498], [7.51, 4.43, 22.302], [2.259, 4.474, 24.262], [7.534, 4.286, 20.156], [9.262, 5.844, 22.786], [7.688, 9.372, 20.096], [0.54, 3.031, 18.448], [1.487, 8.331, 19.034], [2.104, 1.74, 19.043], [4.101, 4.016, 20.24], [9.261, 4.473, 24.258], [3.926, 7.664, 19.373], [9.211, 1.644, 18.867], [5.762, 9.725, 24.258], [0.332, 4.386, 20.13], [9.243, 7.31, 17.776], [4.012, 3.179, 23.886], [0.446, 0.477, 18.792], [0.474, 2.473, 15.915], [10.111, 8.708, 16.629], [8.633, 9.729, 14.706], [2.147, 3.195, 20.452], [8.522, 6.42, 16.254], [7.459, 8.14, 18.364], [5.784, 1.236, 16.852], [5.129, 7.079, 17.029], [2.334, 6.575, 18.632], [7.329, 2.143, 14.429], [3.342, 4.901, 13.87], [7.851, 4.264, 16.571], [6.74, 0.416, 14.947], [6.181, 9.173, 15.301], [0.066, 1.675, 12.057], [9.272, 3.057, 20.328], [4.17, 9.202, 13.666], [7.014, 4.06, 13.014], [0.406, 8.597, 14.034], [1.888, 3.349, 15.018], [7.634, 7.262, 14.421], [7.408, 5.514, 18.565], [8.734, 5.602, 13.033]]}, "run_times": ["melt and quench of 2 cells with the learned potential PET-MAD, 64 runs (168 atoms): 3,967 to 7,503 s each on 4 vCPUs (AMD EPYC).", "r²SCAN relaxation, 128 runs (168 atoms): 435 to 2,648 s each on 16 vCPUs (AMD EPYC, Intel Xeon).", "HSE06 single point, 4 runs (168 atoms): 721 to 2,052 s each on 16 vCPUs (AMD EPYC, Intel Xeon)."]}